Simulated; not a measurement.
{"fragment": "Si2H6", "formula": "Si2H6", "covered_by": "Si*, 25 in the cell, or 15.8 a nm²", "face": "PtSi(011)", "about": "Part of a network of reactions for the thermal atomic layer deposition of PtSi on itself. The slab was cut from the crystal at rev-vdW-DF2's lattice (a = 5.657, b = 3.626, c = 5.967 Å), and is 8.2 Å thick, with its lowest 50% of atoms held and Si outermost. In rev-vdW-DF2 it had the lowest surface energy of 37 endings of 9 low-index faces that aren't polar, each in its smallest cell, at chemical potentials midway between those of the film's equilibria with its two neighbouring solids. In rev-vdW-DF2's tests of this slab with Cl, CO and an adatom, a finer k-mesh than the energies' moved an energy of adsorption by up to 0.02 eV (1.4%), and more held layers by 0.11 eV (9.7%), where the percentages are of those energies' mean size.", "method": "Plane-wave PAW DFT in our DFT code. rev-vdW-DF2 made the structures and vibrations, from starts that learned potentials proposed, and r²SCAN+rVV10, optB88-vdW and RPBE are single points on those structures. optB88-vdW is close kin to rev-vdW-DF2, so their agreement shows little. RPBE has no dispersion, so it binds large fragments too weakly, to the slab and to each other. A star marks what is adsorbed. Energies are electronic, with no zero-point energy unless they say so. PET-MAD ran with D3 dispersion. The slab is Pt48Si48, with its lowest 48 atoms held, in a cell of 1.58 nm² by 27.5 Å, with a dipole correction. Its k-mesh is 2×2 shifted for structures and 2×2 shifted for energies, which are extrapolated from a Gaussian smearing of 0.2 eV. Each energy had a search for lower electronic states. rev-vdW-DF2's also tested for a magnet, and the other methods have spin only where it found one. In a bond or a structure the slab's atoms are marked (s) and the layer's (l), and z is from the slab's highest atom under the layer alone. Atoms count as bonded within 1.22 times the sum of their covalent radii plus 0.1 Å, and hollows of different stacking aren't told apart. Wavenumbers are with the slab held still, so by the reduced mass the stretch of a bond to one of its atoms is too low, by up to about half where that atom is much the lighter. The layer is held still too, so the stretch of a heavy atom's bond to one of its light atoms can be several times too low. The layer serves as the surface. Its atoms stay near their places in the lowest arrangement found in which all touch the slab, and none of the slab's moves by over about 1.8 Å. Each energy is taken against that layer alone. Whatever the equation names is added to the whole layer. Whether such a layer would form, or last at a process's temperature, isn't tested here.", "the_layer_alone_in_rev-vdW-DF2": {"copies_by_their_bonds": {"Si to 1 Pt and 1 Si": 13, "Si to 1 Si": 7, "Si to 1 Pt and 2 Si": 2, "Si to 2 Pt and 1 Si": 2, "no bond to the slab": 1}, "contacts_of_bonding_length_between_copies": {"Si–Si": 39}, "it_rebuilds_the_face": "It moves atoms of the slab by up to about 0.8 Å."}, "known_errors": ["Against 9 binding energies of H, O and small molecules on Ru, Rh and Ir, derived from measurements, the mean absolute error was 0.33 eV (29% of the mean size) in rev-vdW-DF2, 0.49 (43%) in r²SCAN+rVV10, 0.33 (29%) in optB88-vdW and 0.29 (25%) in RPBE. In rev-vdW-DF2, all of them were too strong. RPBE's error is mostly that of NH₃ and two alkanes, which it binds too weakly or not at all. In rev-vdW-DF2, 7 differences between them of over 0.2 eV (0.61 on average) were 25% off, and 100% had the right sign. So rev-vdW-DF2 missed our pass mark (0.2 eV and 25%, with differences under 50% off and 85% right in sign). Trends between faces are barely tested. No measured case had a halogen, a precursor or a large ligand, or was on Mo or a compound.", "That check is of clean faces. Among spectators only two values were checked, water's binding among O on Ru and CO's barrier to burning among O on Rh (with 0.44 of a layer, against the measured 0.5), and the mean absolute error was 0.18 eV (20% of the mean size) in rev-vdW-DF2, 0.33 (37%) in r²SCAN+rVV10, 0.18 (21%) in optB88-vdW and 0.27 (30%) in RPBE. These are too few for a pass.", "A lower arrangement may exist. A fragment that is no step's reactant has seldom had such a start.", "Of 161 random states and tops on covered faces, a search twice as long from another seed found one lower by over 0.1 eV for 29 (18%), by 1.12 eV at most, and only a higher one for 25. It found one for 1 of the 2 that had none.", "In 14 random cases with no spin in the narrower cells, VASP's r²SCAN+rVV10 gave the saddles' heights over their two ends within 0.008 eV of this program's on average (1.0% of their mean size), and 0.04 eV at worst."], "search": "The learned potential PET-MAD relaxed 40 starts, and then 16 changes to the lowest. The starts brought the free molecule down onto the layer, so a lower form may lie behind a barrier. Another learned potential relaxed the lowest again, with more starts. DFT relaxed 5 of the proposed structures.", "reaction": "Si2H6(g) → Si2H6*", "its_energy_eV": {"covered": {"rev-vdW-DF2": -0.42, "r²SCAN+rVV10": -0.41, "optB88-vdW": -0.5, "RPBE": 0.23, "range": "0.73 eV, 187% of their mean size (0.09 eV without RPBE)", "signs": "differ, but only by RPBE's"}, "clean": {"rev-vdW-DF2": -0.35, "r²SCAN+rVV10": -0.37, "optB88-vdW": -0.44, "RPBE": 0.22}}, "rise_from_the_clean_face_eV": {"rev-vdW-DF2": -0.07, "r²SCAN+rVV10": -0.04, "optB88-vdW": -0.06, "RPBE": 0.01, "range": "0.08 eV, of values near zero (0.03 eV without RPBE)", "signs": "too near zero to tell"}, "in_rev-vdW-DF2": {"bonded": "no bond to the slab", "bonded_on_the_clean_face": "no bond to the slab", "bonds_to_the_slab_Å": "none, and the nearest contact is 3.06 Å", "own_bonds_Å": {"Si1–H2": 1.49, "Si1–H3": 1.5, "Si1–H4": 1.5, "Si1–Si5": 2.35, "Si5–H6": 1.49, "Si5–H7": 1.5, "Si5–H8": 1.49}, "bader_charge_e": -0.03, "bader_charges_e": {"Si1": 1.93, "H2": -0.64, "H3": -0.65, "H4": -0.66, "Si5": 1.93, "H6": -0.65, "H7": -0.66, "H8": -0.64}, "work_function_eV": {"the_layer_alone": 4.58, "with_it": 4.52}, "wavenumbers_cm-1": "35 35 48 60 82 100 157 355 369 415 595 601 798 877 895 900 911 915 2120 2128 2138 2144 2153 2155", "structure_Å": "Si1 0.00 0.00 5.35; H2 0.41 0.41 6.73; H3 -1.33 0.61 5.04; H4 1.00 0.54 4.38; Si5 -0.11 -2.34 5.23; H6 1.25 -2.94 5.30; H7 -0.76 -2.79 3.95; H8 -0.93 -2.87 6.36"}, "run_times": ["a search for a fragment's layers with the learned potential PET-MAD (124 atoms): 2,722 s on 16 vCPUs (AMD EPYC).", "anneals by molecular dynamics, and relaxations with a learned potential, and not DFT (121 atoms): 119 s on one shared H100.", "relaxations with a learned potential, and not DFT, 2 runs (121 to 129 atoms): 1 to 6 s each on one shared H100.", "rev-vdW-DF2 relaxation of a slab in our DFT code, 9 runs (121 to 129 atoms): 138 to 664 s each on 16 vCPUs (AMD EPYC, Intel Xeon).", "rev-vdW-DF2 single point on a slab in our DFT code, with a search for lower electronic states, 4 runs (121 to 129 atoms): 43 to 455 s each on 16 vCPUs (AMD EPYC, Intel Xeon).", "a search for a fragment's poses with the learned potential PET-MAD (129 atoms): 308 s on 16 vCPUs (AMD EPYC).", "r²SCAN+rVV10 single point on a slab in our DFT code, with a search for lower electronic states, 2 runs (121 to 129 atoms): 243 to 398 s each on 16 vCPUs (Intel Xeon).", "optB88-vdW single point on a slab in our DFT code, with a search for lower electronic states, 2 runs (121 to 129 atoms): 41 to 44 s each on 16 vCPUs (AMD EPYC).", "RPBE single point on a slab in our DFT code, with a search for lower electronic states, 2 runs (121 to 129 atoms): 47 to 62 s each on 16 vCPUs (Intel Xeon).", "rev-vdW-DF2 force constants of an adsorbate by finite differences in our DFT code, 2 runs (129 atoms): 666 to 718 s each on 16 vCPUs (Intel Xeon)."]}